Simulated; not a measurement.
{"material": "amorphous Hf₂Si₂O₅N₂", "defect": "interstitial Cl", "method": "These results are calculated by density functional theory, in the hybrid HSE06 unless a key names another functional. The film is modelled by 6 periodic cells, with no surface, which were chosen from 12 for a low energy, a wide gap and few dangling bonds. First the learned potential PET-MAD-S 1.6 quenched them from the melt at about 70 K/ps, with springs to keep hot anions from pairing. r²SCAN then aged each by keeping whichever of over 100 local disturbances lowered it, and r²SCAN+rVV10 relaxed it to zero stress. Plain r²SCAN then relaxed its atoms once more. Each site is a random hollow of a cell. The film only relaxes about the defect, and isn't melted or annealed with it, so an impurity that was there during growth may be bonded otherwise. The search can move the defect by a bond or more, and to another place at each charge. Our plane-wave PAW DFT code relaxed each charge at fixed volume and spin, first in r²SCAN (500 eV) from distorted starts and from the neighbouring charges' structures, and then in HSE06 (450 eV) from the best of those, at Γ. Spin–orbit coupling and zero-point motion are left out. Charged cells have Kumagai and Oba's correction, and vertical levels that of Gake et al., both in our own code, with the film's dielectric constants from perturbation theory in r²SCAN, at Γ in one to three of its cells.", "known_error": "In our tests, mostly on vacancies, H and main-group guests in oxides and nitrides, a site's thermodynamic level in HSE06 moved by 0.05 eV in VASP at the same structures (root mean square), by 0.2 in a cell four times as large, and by 0.2 with 60% more starts, which moved a mean of six sites by 0.1. Most hardly moved, and a few by 1 eV or more. Those starts moved HSE06's vertical levels by 0.4 eV, and formation energies in both HSE06 and r²SCAN by 0.2, apart from two sites in Si₃N₄. Where we compared them, HSE06's gaps of such cells lay from about 1.5 eV under measured ones (SiO₂ and AlN) to about 1 over (Nb₂O₅), so whether a level near an edge is in a real film's gap isn't settled.", "check_against_measurements": "We found no measured level of an identified defect in an amorphous nitride. In HSE06, eleven vertical levels in amorphous oxides were 0.9 eV from measured absorption, photoemission and detrapping energies (root mean square), which misses our bar of 0.6, though an absorption also has the attraction that these leave out. The error in a change was 1.2 eV, against 2.1 for predicting none. HSE06's thermodynamic levels in two silicate glasses failed against redox potentials in melts: under 80% of pairs were in order, and changes were worse than predicting none. A melt compensates each charge and these cells don't, and the errors follow the defect's charge, by about 1 eV for each unit.", "definitions": "A level is the Fermi level at which two relaxed charges are equal in energy, whatever barrier lies between them. A vertical level keeps the atoms of its first charge, and has no attraction between electron and hole. Each method's edges are its own highest filled and lowest empty levels of the same cell with nothing added. They can be tail states, and they and the film's own traps can lie on the miscoordinated atoms that a fast quench leaves. U is the level at which a charge gains an electron less that at which it loses one. It is given only at sites where every carrier is on or beside the defect, so its mean needn't be the difference of the mean levels. A carrier counts as spread if under about half of it lies in a sphere of 15 atoms' volume. So small a cell can't hold a shallow, hydrogen-like state. A state with no unpaired electron is spin-restricted. Each method has its own state of each charge, which is the lowest that it found, except that one with a spread carrier has to be 0.7 eV lower to count, and one with a carrier trapped elsewhere 0.5 eV. Charges that weren't tried can be lower, as the film itself can trap further carriers. A bond is any contact within 0.45 Å of the covalent radii's sum that no third atom bridges at over 80°. Formation energies have the Fermi level at the method's own valence edge, and exchange atoms with Cl₂ molecules. They leave out what the glass itself gained, where undoing the defect shows a gain. An atom's spin or share is that in its Voronoi cell.", "charges_tried": ["+1", "0", "−1"], "site": "3 of 6", "place_angstrom": [3.66, 7.03, 10.01], "the_host_cells_atoms_by_number_of_bonds_in_r2scan": {"Hf": {"5": 3, "6": 10, "7": 6, "8": 1}, "N": {"3": 8, "4": 12}, "O": {"2": 19, "3": 29, "4": 2}, "Si": {"4": 20}}, "structure_before_relaxing_made_from_the_r2scan_host": {"lattice_angstrom": [[11.173, -0.176, -0.069], [-0.179, 10.905, -0.076], [-0.07, -0.076, 11.481]], "positions_angstrom": {"Hf1": [9.82, 8.28, 0.69], "Hf2": [6.39, 10.63, 3.7], "Hf3": [3.21, 0.43, 2.74], "Hf4": [1.34, 8.07, 3.59], "Hf5": [1.79, 8.19, 10.33], "Hf6": [5.56, 7.29, 6.98], "Hf7": [5.02, 3.92, 2.46], "Hf8": [0.6, 6.17, 7.95], "Hf9": [10.5, 5.46, 2.31], "Hf10": [8.42, 5.91, 7.16], "Hf11": [3.77, 10.14, 5.66], "Hf12": [1.84, 3.45, 2.27], "Hf13": [9.34, 8.34, 8.86], "Hf14": [0.58, 10.73, 4.97], "Hf15": [7.4, 6.37, 3.82], "Hf16": [4.96, 10.08, 8.61], "Hf17": [9.96, 3.58, 8.81], "Hf18": [3.8, 6.68, 1.12], "Hf19": [6.39, 7.44, 10.22], "Hf20": [0.14, 4.32, 5.33], "N21": [3.0, 10.17, 9.88], "N22": [1.26, 10.11, 2.89], "N23": [10.41, 0.23, 6.31], "N24": [4.33, 10.01, 3.67], "N25": [6.77, 5.69, 5.77], "N26": [5.77, 7.52, 0.62], "N27": [3.21, 7.57, 2.92], "N28": [-0.15, 3.75, 3.24], "N29": [8.05, 8.77, 10.76], "N30": [10.16, 4.67, 6.95], "N31": [0.41, 4.94, 9.56], "N32": [5.6, 9.84, 10.6], "N33": [5.9, 3.23, 7.0], "N34": [0.13, 6.4, 4.53], "N35": [2.65, 0.86, 4.87], "N36": [6.21, 8.26, 3.45], "N37": [6.58, 3.26, 1.05], "N38": [10.32, 7.41, 7.2], "N39": [2.17, 6.42, 11.23], "N40": [5.38, 3.5, 9.83], "O41": [4.33, 7.89, 5.35], "O42": [5.39, 3.59, 4.41], "O43": [4.85, 5.0, 0.46], "O44": [5.8, 5.7, 2.91], "O45": [6.05, 0.85, 8.27], "O46": [3.55, 0.02, 7.58], "O47": [10.53, 1.79, 8.65], "O48": [4.35, 5.33, 6.32], "O49": [3.27, 4.53, 8.61], "O50": [7.12, 5.39, 10.91], "O51": [9.33, 2.32, 4.76], "O52": [8.28, 7.71, 2.04], "O53": [7.72, 0.86, 0.13], "O54": [3.26, 2.95, 6.56], "O55": [5.73, 0.74, 5.55], "O56": [3.17, 4.92, 2.18], "O57": [9.19, 3.77, 10.67], "O58": [1.89, 7.54, 8.53], "O59": [3.61, 2.39, 2.49], "O60": [2.57, 3.73, 10.94], "O61": [8.31, -0.14, 4.65], "O62": [9.6, 10.22, 8.66], "O63": [3.36, 8.66, 0.29], "O64": [2.17, 3.65, 4.31], "O65": [8.97, 2.17, 2.0], "O66": [6.62, 1.28, 2.65], "O67": [8.96, 6.23, 9.4], "O68": [0.69, 4.64, 0.92], "O69": [8.75, 5.17, 3.04], "O70": [10.76, 0.79, 3.36], "O71": [9.62, 6.13, 0.47], "O72": [10.89, 8.16, 10.39], "O73": [1.35, 1.44, 1.63], "O74": [0.79, 2.49, 5.97], "O75": [1.96, 9.22, 5.37], "O76": [1.73, 5.15, 6.59], "O77": [4.94, 7.91, 8.85], "O78": [6.12, 5.7, 8.39], "O79": [7.99, 1.48, 6.75], "O80": [5.44, 9.36, 6.83], "O81": [8.77, 7.02, 5.28], "O82": [7.54, 7.78, 7.85], "O83": [10.33, 10.18, 1.06], "O84": [6.92, 9.84, 1.54], "O85": [10.72, 8.76, 4.64], "O86": [3.07, 1.92, 9.27], "O87": [7.95, 4.03, 8.35], "O88": [1.12, 0.15, 8.35], "O89": [0.06, 7.61, 2.02], "O90": [4.17, 0.23, 1.01], "Si91": [2.61, 0.43, 8.86], "Si92": [5.66, 4.38, 5.75], "Si93": [6.31, 4.06, 8.46], "Si94": [2.3, 2.42, 5.38], "Si95": [6.02, 4.16, 11.29], "Si96": [10.72, 0.36, 7.96], "Si97": [0.38, 0.22, 2.14], "Si98": [9.03, 0.92, 5.64], "Si99": [1.39, 4.95, 10.96], "Si100": [10.34, 7.39, 5.42], "Si101": [8.78, 5.3, 10.76], "Si102": [3.14, 4.48, 7.02], "Si103": [9.96, 2.28, 3.25], "Si104": [7.15, 10.2, -0.09], "Si105": [4.07, 10.05, -0.21], "Si106": [6.72, 8.21, 1.81], "Si107": [4.5, 8.25, 3.76], "Si108": [7.47, 1.9, 1.4], "Si109": [3.61, 3.38, 9.73], "Si110": [6.37, 1.56, 6.84], "Cl111": [3.66, 7.03, 10.01]}}, "gap_in_hse06_ev": 4.3, "gap_in_r2scan_ev": 3.34, "levels": [{"charges": "+1/0", "above_valence_edge_in_hse06_ev": 1.59, "below_conduction_edge_in_hse06_ev": 2.71, "above_valence_edge_in_r2scan_ev": 0.82}, {"charges": "0/−1", "above_valence_edge_in_hse06_ev": 1.47, "below_conduction_edge_in_hse06_ev": 2.84, "above_valence_edge_in_r2scan_ev": 0.89}, {"charges": "+1/−1", "above_valence_edge_in_hse06_ev": 1.53, "below_conduction_edge_in_hse06_ev": 2.77, "above_valence_edge_in_r2scan_ev": 0.85}], "vertical_levels": [{"from_charge": "0", "to_charge": "−1", "above_valence_edge_in_hse06_ev": 2.87, "below_conduction_edge_in_hse06_ev": 1.43}, {"from_charge": "−1", "to_charge": "0", "above_valence_edge_in_hse06_ev": 0.21, "below_conduction_edge_in_hse06_ev": 4.09}], "u_by_charge_in_hse06_ev": {"0": -0.13}, "states_in_hse06": [{"charge": "+1", "unpaired_electrons": 0, "carriers": "on or beside the defect", "lowest_of_the_charges_tried_at_fermi_levels": "below 1.53 eV", "formation_energy_in_hse06_ev": -0.11, "formation_energy_in_r2scan_ev": 0.34, "correction_included_in_hse06_ev": 0.28, "bonds_of_the_added_Cl": "N at 1.75 Å", "new_bonds_between_anions": ["N39–Cl111 at 1.75 Å"], "other_minima": [{"uncorrected_energy_over_this_in_hse06_ev": 0.77, "unpaired_electrons": 2, "carriers": "some trapped elsewhere in the film"}], "unpaired_electrons_tried_in_either_method": [0, 2], "starts": {"HSE06": 2, "r²SCAN": 17}, "largest_force_ev_per_angstrom": 0.041, "relaxed_positions_of_atoms_that_moved_over_0.15_angstrom": {"Hf18": [3.96, 6.67, 1.29], "O42": [5.55, 3.63, 4.38], "O44": [5.65, 5.8, 2.88], "O49": [3.23, 4.31, 8.5], "O54": [3.36, 2.92, 6.41], "O58": [1.64, 7.67, 8.54], "O77": [5.1, 8.03, 8.79], "O86": [3.17, 1.8, 9.36], "Cl111": [3.59, 6.49, 10.05]}}, {"charge": "0", "unpaired_electrons": 1, "carriers": "on or beside the defect", "formation_energy_in_hse06_ev": 1.48, "formation_energy_in_r2scan_ev": 1.16, "bonds_of_the_added_Cl": "Hf at 2.61, Hf at 2.62, Hf at 2.77 Å", "atoms_with_most_spin": [{"atom": "N39", "spin": 0.72, "from_the_added_atom_angstrom": 2.4, "bonds": "Si at 1.74, Hf at 2.15, Hf at 2.25 Å"}, {"atom": "Cl111", "spin": 0.18}], "unpaired_electrons_tried_in_either_method": [1], "starts": {"HSE06": 1, "r²SCAN": 13}, "largest_force_ev_per_angstrom": 0.046, "relaxed_positions_of_atoms_that_moved_over_0.15_angstrom": {"Hf6": [5.72, 7.43, 6.89], "Hf19": [6.28, 7.52, 10.36], "N26": [5.74, 7.59, 0.79], "N39": [1.9, 6.44, 11.45], "O49": [3.18, 4.39, 8.51], "O58": [1.74, 7.59, 8.54], "O63": [3.25, 8.7, 0.39], "O77": [5.26, 8.15, 8.7], "O80": [5.48, 9.52, 6.74], "O82": [7.68, 7.83, 7.64], "Cl111": [3.89, 6.52, 10.07]}}, {"charge": "−1", "unpaired_electrons": 0, "lowest_of_the_charges_tried_at_fermi_levels": "above 1.53 eV", "formation_energy_in_hse06_ev": 2.94, "formation_energy_in_r2scan_ev": 2.05, "correction_included_in_hse06_ev": -0.03, "bonds_of_the_added_Cl": "Hf at 2.47, Hf at 2.61, Hf at 2.89 Å", "unpaired_electrons_tried_in_either_method": [0], "starts": {"HSE06": 1, "r²SCAN": 9}, "largest_force_ev_per_angstrom": 0.038, "relaxed_positions_of_atoms_that_moved_over_0.15_angstrom": {"Hf6": [5.75, 7.44, 6.86], "Hf19": [6.27, 7.53, 10.39], "N26": [5.69, 7.6, 0.8], "N39": [1.79, 6.48, 11.51], "O43": [4.87, 4.96, 0.62], "O49": [3.16, 4.41, 8.5], "O63": [3.23, 8.72, 0.37], "O68": [0.58, 4.46, 0.91], "O77": [5.38, 8.18, 8.67], "O78": [6.26, 5.77, 8.24], "O80": [5.46, 9.53, 6.71], "O82": [7.72, 7.83, 7.57], "Cl111": [4.06, 6.5, 10.02]}}]}